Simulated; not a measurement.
{"formula": "RbAgPb2Br6", "space_group": "R3", "property": "electric field gradients and quadrupole couplings", "method": {"name": "r²SCAN+rVV10", "program": "dft", "known_error": "In our tests on 74 crystals, 83 quadrupole couplings of various elements lay typically 10% from the measured ones, and within 25% four times in five, though small ones can be far off."}, "notes": ["The gradients are for atoms at rest. Vzz is the tensor's principal value of largest size. A coupling is the size of eQVzz/h, for the isotope's tabulated quadrupole moment Q (Stone, IAEA, INDC(NDS)-0833, 2021). A site's number counts its element's sites in the structure's order.", "Spin–orbit coupling is left out, which can move the gradients at and beside Pb. In our tests it moved some heavy elements' by next to nothing, and Bi's in Bi₂Se₃ by over half.", "We haven't compared a gradient at Pb1 and Pb2 with measurement, so the known error doesn't cover it.", "The remaining notes are on the crystal's structure and ground state.", "r²SCAN+rVV10 puts Cu's and Ag's filled d levels too high, so such a compound's gap is typically 1 to 2 eV too narrow, and can close.", "With spin–orbit coupling a gap in r²SCAN+rVV10 is usually too narrow, so it needn't be nearer the real one than the gap without."], "values": {"sites": {"Rb": {"Vzz_1e21_V_per_m2": 2.7, "asymmetry": 0.0, "isotope": "87Rb", "quadrupole_coupling_size_MHz": 8.71, "highest_NQR_line_MHz": 4.36}, "Ag": {"Vzz_1e21_V_per_m2": 0.21, "asymmetry": 0.0}, "Pb1": {"Vzz_1e21_V_per_m2": 1.75, "asymmetry": 0.0}, "Pb2": {"Vzz_1e21_V_per_m2": 0.59, "asymmetry": 0.0}, "Br1": {"Vzz_1e21_V_per_m2": -13.8, "asymmetry": 0.59, "Vzz_axis": "at 81° to its shortest bond (to Ag)", "isotope": "79Br", "quadrupole_coupling_size_MHz": 103, "highest_NQR_line_MHz": 54.5}, "Br2": {"Vzz_1e21_V_per_m2": 17.4, "asymmetry": 0.31, "Vzz_axis": "at 14° to its shortest bond (to Pb)", "isotope": "79Br", "quadrupole_coupling_size_MHz": 130, "highest_NQR_line_MHz": 65.8}}}, "structure": {"cell": {"a": 7.709, "c": 20.451}, "sites": [["Rb", "3a", 0, 0, 0], ["Ag", "3a", 0, 0, 0.4802], ["Pb", "3a", 0, 0, 0.2814], ["Pb", "3a", 0, 0, 0.7948], ["Br", "9b", 0.013, 0.332, 0.5468], ["Br", "9b", 0.0223, 0.607, 0.05]], "relaxed_in": "r²SCAN+rVV10", "starting_structure": "a calculated one from the Alexandria database"}, "ground_state": {"method": "r²SCAN+rVV10", "program": "dft", "energy_above_hull_meV_per_atom": 76, "magnetic_order": "none"}, "notes_on_the_results": {"notes": ["By Löwdin's projections, Br1's p orbital along the axis of Vzz holds 1.93 electrons, and the two across it 1.78 each on average; Br2's p orbital along the axis of Vzz holds 1.69 electrons, and the two across it 1.90 each on average. These counts move charge from anions to cations, so they compare only between sites with like neighbours, and to about 0.03 electron. In our tests such counts followed large changes of a gradient, but not always those of about 10%."]}, "run_times": {"this_property": ["r²SCAN+rVV10 single point with electric field gradients (10 atoms, 5×5×5 k-mesh): 25 s on 4 vCPUs (AMD EPYC).", "r²SCAN+rVV10 single point (10 atoms, 5×5×5 k-mesh): 27 s on 4 vCPUs (AMD EPYC).", "Together these used 3.5 vCPU-minutes."]}}